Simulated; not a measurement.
{"formula": "TlSrCrCl6", "space_group": "P-31c", "property": "orbital make-up of the electronic states", "method": {"name": "r²SCAN+U+rVV10 (U = 1 eV on Cr), with Löwdin's projections of the states", "program": "our DFT code", "known_error": "In our tests on eleven compounds of Cr to Ni, VASP's U, which acts on other orbitals than our DFT code's, gave the d states 1 to 9 points more of the valence edge, in one made the lowest empty state another band's, and moved the d states' centre up by up to 0.4 eV and the anion's p down by up to 0.6 in the five where those were compared, while another choice of orbitals often changes a share by 10 to 60% of itself."}, "notes": ["Our DFT code projects the states on free atoms' orbitals, made orthogonal by Löwdin's method, and our own script averages over energy, so counts and shares are approximate.", "A shell's centre is the mean energy of the middle 80% of its filled states, over all its element's atoms, and its marks are the means around their 10% and 90% points. Its count includes its share of the bonds, so a formally empty shell has one too.", "Energies are from the valence-band top, and states are counted down to −17 eV. A shell may have gaps between its marks, so its centre is a mean and needn't be a level. Weight in a distant band can pull a mark far out, and the centre too.", "The U lowers the filled states of the shell that it acts on and raises the empty ones, so these figures depend on its size.", "The shares of the highest filled and the lowest empty state are means over any states that are degenerate with them. Those within 0.3 eV can differ, since a flatter band nearby can outweigh that state.", "The rest of the states lies in shells that aren't named, such as most elements' outer s, or in no orbital, as between the atoms. Most metals' empty p shells aren't projected on, so their neighbours' counts and shares take in part of that weight.", "The empty d shell of Sr is projected on for the shares, and not for the counts.", "The d shell of Sr is wide enough to take in part of the neighbours' states, so its weight in the filled states can be too high.", "These states are calculated without spin–orbit coupling, which would split Tl 6p.", "The remaining notes are on the crystal's structure and ground state.", "In our tests on five chlorides and bromides, the gap in r²SCAN with a U was up to 1.5 eV too narrow.", "r²SCAN+U+rVV10 can choose the wrong magnetic order, or give one to a crystal that really has none."], "caution": "The crystal's structure or ground state is in some doubt; see the notes after the results.", "values": {"filled_shells": {"Tl 6s": {"electrons_per_atom": 2.0, "centre_eV": -2.93, "lower_mark_eV": -4.7, "upper_mark_eV": -0.4}, "Tl 6p": {"electrons_per_atom": 0.7, "centre_eV": null, "lower_mark_eV": null, "upper_mark_eV": -1.5}, "Cr 3d": {"electrons_per_atom": 4.4, "centre_eV": -2.47, "lower_mark_eV": -4.8, "upper_mark_eV": -0.8}, "Cl 3p": {"electrons_per_atom": 5.6, "centre_eV": -2.17, "lower_mark_eV": -3.7, "upper_mark_eV": -1.0}}, "shares_within_0.3_eV_of_the_valence_band_top_percent": {"Cl 3p": 62, "Tl 6s": 29, "Cr 3d": 5, "Sr 4d": 1, "the rest": 2}, "shares_within_0.3_eV_of_the_conduction_band_bottom_percent": {"Cr 3d": 60, "Cl 3p": 30, "Tl 6p": 3, "Sr 4d": 1, "Tl 6s": 1, "the rest": 6}, "shares_of_the_highest_filled_state_percent": {"Cl 3p": 68, "Tl 6s": 31, "the rest": 1}, "shares_of_the_lowest_empty_state_percent": {"Cr 3d": 60, "Cl 3p": 25, "Tl 6p": 6, "Sr 4d": 1, "the rest": 7}}, "structure": {"cell": {"a": 7.02, "c": 12.345}, "sites": [["Tl", "2b", 0, 0, 0], ["Sr", "2c", "1/3", "2/3", 0.25], ["Cr", "2d", "2/3", "1/3", 0.25], ["Cl", "12i", 0.0552, 0.3983, 0.6376]], "relaxed_in": "r²SCAN+U+rVV10 (U = 1 eV on Cr)", "starting_structure": "a calculated one from the Alexandria database"}, "ground_state": {"method": "r²SCAN+U+rVV10", "program": "our DFT code", "energy_above_hull_meV_per_atom": 77, "magnetic_order": "antiferromagnetic", "kind_of_order_is_decided_in_this_method": false}, "notes_on_the_results": {"notes": ["Part of Tl 6p lies far down, among the s bands, which pull its lower mark down to −14.5 eV, and can pull its centre too, which comes out at −5.25 eV, so neither is given as a value.", "The remaining notes are on the crystal's structure and ground state.", "The magnetic order is undecided, since the lowest states are too close to rank with confidence. The spins lie 7.0 Å or more apart and hardly couple, so they would be paramagnetic at all but the lowest temperatures."]}, "run_times": {"this_property": ["Our DFT code, r²SCAN+U+rVV10 single point with density of states, 2 runs (36 atoms, 36 k-points, 200-point k-mesh for the density of states, spin-polarised): 3.9 to 6.0 min each on 16 vCPUs (Intel Xeon).", "Of these, the runs added for the analysis of the shells (methods run: r²SCAN+U+rVV10) used 62 vCPU-minutes.", "Of these, the runs added for the analysis of the band edges (methods run: r²SCAN+U+rVV10) used 97 vCPU-minutes.", "A calculation may also rest on runs that weren't added for it."]}}